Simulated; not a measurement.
{"formula": "Gd2Si2O7", "space_group": "P2_1/c", "property": "vacancy", "of": {"defect": "Gd vacancy", "site": ["Gd", "4e", 0.0284, 0.1084, 0.3624], "charge": 0}, "method": {"name": "r²SCAN supercell, relaxed in a fixed cell", "program": "dft", "known_error": "In 25 pure metals the vacancy's energy was 0.3 eV from the measured one on average and up to 1.1 eV off, and five vacancies other than O's in compounds with a gap were 0.2 to 1.1 eV too low; no alloy or metallic compound was checked, and of magnetic compounds only two oxides, whose O vacancies were 0.3 and 0.9 eV too high."}, "notes": ["It is in a ferrimagnetic supercell of 88 atoms that repeats every 9.3 Å.", "In the compound the chemical potential of Gd is at most its element's, and wherever it is lower, the vacancy costs less by as much.", "Only the neutral defect was calculated, though in a crystal with a gap a charged one may cost less.", "An element's sites are numbered in the order in which the structure lists them.", "The remaining notes are on the crystal's structure and ground state.", "The measured crystal that matches it was made under high pressure, and may be only metastable at normal pressure.", "A real form can lie above another if it is made at high pressure or temperature. DFT can also misrank two forms, as r²SCAN puts rutile above anatase, and hcp Co above bcc.", "The gap in r²SCAN is typically 20 to 30% too narrow, by our tests.", "r²SCAN can choose the wrong magnetic order, or give one to a crystal that really has none."], "caution": "Some of these results are doubtful; see the notes after them.", "structure": {"cell": {"a": 6.561, "b": 6.658, "c": 12.551, "beta": 107.79}, "sites": [["Gd", "4e", 0.0284, 0.1084, 0.3624], ["Gd", "4e", 0.3483, 0.1783, 0.1545], ["Si", "4e", 0.2098, 0.5766, 0.3894], ["Si", "4e", 0.3967, 0.674, 0.085], ["O", "4e", 0.0033, 0.7217, 0.3328], ["O", "4e", 0.1619, 0.108, 0.9601], ["O", "4e", 0.2241, 0.0113, 0.5487], ["O", "4e", 0.2901, 0.6685, 0.6505], ["O", "4e", 0.2972, 0.5092, 0.2873], ["O", "4e", 0.3742, 0.0901, 0.341], ["O", "4e", 0.4074, 0.7167, 0.4683]], "relaxed_in": "r²SCAN", "starting_structure": "a measured one from the Crystallography Open Database"}, "values": {"formation_energy_with_its_atom_put_in_its_element_eV": 13.87, "the_same_with_no_atom_moved_eV": 16.23, "element_as": "ferromagnetic hcp Gd (space group P6_3/mmc)", "change_of_net_moment_muB": 6.0}, "ground_state": {"method": "r²SCAN", "program": "dft", "energy_above_hull_meV_per_atom": 12, "magnetic_order": "ferrimagnetic", "kind_of_order_is_decided_in_this_method": false}, "notes_on_the_results": {"notes": ["Of the sites that DFT relaxed, the cheapest is Gd1.", "Relaxing moves the nearest atoms: 8 O by between 0.25 Å inwards and 0.38 Å outwards. That counts only the distance from the site, and the whole move is up to 1.06 Å. The distances that shorten by 0.4 Å or more, to under 3.6 Å, are 1 Gd–O from 2.84 to 2.43 Å, 1 Gd–O from 3.28 to 2.46 Å, 2 Gd–O from 3.02 to 2.56 Å, 1 Gd–Si from 3.45 to 3.04 Å, 1 O–O from 2.74 to 1.49 Å, 1 O–Si from 3.01 to 2.51 Å and 8 more, which may include new bonds. One further O atom moves by 0.7 Å.", "The crystal's gap in r²SCAN is 4.52 eV, and the vacancy leaves 1.0 empty states in it, about 0.9 eV above the valence band, and 2.0 empty states in it, about 3.9 eV above the valence band. Further empty levels lie down to about 0.1 eV under the conduction band.", "Many real oxides, nitrides and halides trap a hole on one or two anions beside a cation's vacancy, and a functional without exact exchange tends to spread it. So such a vacancy's empty levels may lie much deeper in the gap, and nothing here shows that it is a shallow acceptor.", "A learned potential (PET-OMat) gave DFT its first guesses. It also pushed the atoms around this vacancy to look for other minima, and the lowest that it reached in that way led DFT to a higher form. 16 further starting structures for DFT had a new bond between two of the vacancy's anions, or one anion moved into the empty site. One of the first kind gave the lowest form. Also relaxed: Gd1 from its first guess, 0.87 eV higher (its largest move is Gd's 0.39 Å and its shortest new contact is O–O at 2.37 Å); Gd1 from a pushed guess, 1.03 eV higher (its largest move is O's 0.91 Å and its shortest new contact is O–O at 1.37 Å); Gd2 from a starting structure with bonded anions, 1.04 eV higher (its largest move is O's 1.05 Å and its shortest new contact is O–O at 1.50 Å); Gd2 from its first guess, 1.25 eV higher; Gd1 from a starting structure with bonded anions, 1.29 eV higher; Gd2 from a pushed guess, 1.32 eV higher; Gd1 from a starting structure with an anion in the empty site, 1.44 eV higher; Gd2 from a starting structure with bonded anions, 2.09 eV higher; Gd1 from a starting structure with bonded anions, 2.15 eV higher; Gd1 from a starting structure with an anion in the empty site, 2.24 eV higher; Gd1 from a starting structure with bonded anions, 2.53 eV higher; Gd2 from a starting structure with an anion in the empty site, 2.80 eV higher; and 6 more.", "The remaining notes are on the crystal's structure and ground state.", "The crystal lies 12 meV per atom above another structure of this formula, a measured one (COD 8103805) in space group P-1.", "The magnetic order is undecided, since the lowest states are too close to rank with confidence. Its opposed Gd moments are equal, as in an antiferromagnet, and it counts as ferrimagnetic only because no symmetry relates their sites."]}, "run_times": {"this_property": ["The learned potential PET-OMat, relaxations of a supercell with a vacancy (87 atoms, 2 defect positions): 3.4 min on 16 vCPUs (AMD EPYC).", "r²SCAN relaxation in a fixed cell, 25 runs (9 k-points, spin-polarised): from 60 s (87 atoms, 6 steps) to 8.7 min (87 atoms, 14 steps) on 16 vCPUs, summing to 77 min.", "r²SCAN single point, 8 runs (87 atoms, spin-polarised): from 39 s to 2.5 min (both of those: 9 k-points) on 16 vCPUs, summing to 13 min.", "r²SCAN single point, 2 runs (44 atoms, spin-polarised): 29 s (18 k-points) and 1.9 min (36 k-points) on 4 vCPUs.", "Together these used 25 vCPU-hours.", "Its runs, timed or not, include those on the perfect crystal, but not any shared ones behind its element's energy."]}}